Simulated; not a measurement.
{"title": "First ligand exchange, on hydroxylated MgO(111), with 13.1 bridging OH per nm²: InMe₃ binds at O–H and loses Me as CH₄", "sort": "first ligand exchange", "process": "Steps of this sort occur in a precursor's half-cycle of atomic layer deposition. These molecules and this surface are one of many combinations that were calculated for comparison, and need not be a working process.", "equation": "O–H* + InMe₃ → O–InMe₂* + CH₄", "notation": "A star marks what is bound to the surface. Me is methyl.", "surface": "hydroxylated MgO(111), with 13.1 bridging OH per nm²", "molecules": ["InMe₃, trimethylindium (TMIn)", "CH₄, methane"], "series": [{"series": "on several surfaces: InMe₃ binds at X–H and loses Me as CH₄", "what_changes": "the surface", "here": "hydroxylated MgO(111), with 13.1 bridging OH per nm²"}, {"series": "on hydroxylated MgO(111), with 13.1 bridging OH per nm²: MMe₃ binds at O–H and loses Me as CH₄", "what_changes": "the central atom M", "here": "In"}], "method": {"slab": "The slab was cut from the bulk crystal, with 3 layers of Mg, of which the lowest is held. Both its outer planes are of OH. The cell has r²SCAN+rVV10's own lattice constants. For this record DFT relaxed all but the 36 held atoms of the slab's 108 (Mg₃₆H₂₄O₄₈), in a periodic cell of 10.28 by 10.28 Å at 120° (0.91 nm²) that is 25 Å high. Any DFT that went into making the slab beforehand, as for its lattice constants, was done in our DFT code, another plane-wave PAW code.", "dft": "Plane-wave PAW DFT in VASP 6.6.1, with a cutoff of 500 eV, the Γ point alone, Gaussian smearing of 0.01 eV and a dipole correction. Each gas is one molecule in a box, at the same cutoff. The PAW datasets are VASP's C_GW_new, H_GW, In_d, Mg and O_GW_new, whose projectors are applied in real space on slabs. Structures were converged on r²SCAN+rVV10's own forces, to 0.03 eV/Å unless a doubt says otherwise, by our optimiser, in which a learned potential only chooses the next point. Each energy is then a single point from a fresh start, with its total moment held at a whole number. Where a closed shell on a slab had orbitals that polarise easily, or a narrow gap, a start with opposed moments was tried too, and a triplet if that won, if the gap was narrow or, in r²SCAN+rVV10, if one atom had filled and empty levels close together. A molecule with a small gap was tried at other total moments. Other methods began from r²SCAN+rVV10's moments, and on a slab kept an open shell's total. The lowest state is given, and that search can miss a lower one. The values in HSE06-D3(BJ), rev-vdW-DF2 and RPBE are such single points on r²SCAN+rVV10's structures, and not those methods' own minima or saddles. RPBE has no dispersion term, so can put a state that dispersion binds, as it does a large adsorbed molecule, far too high. Short launches in RPBE start each run, seed its spins, and print the charges of r²SCAN+rVV10's orbitals, which they then hold still. Their energies and forces, of which VASP can warn, aren't used.", "search": "Paths were searched with the potential PET-MAD (PET-MAD-S 1.6, learned from r²SCAN without spin), with D3(BJ) added. From 8 choices of reacting atoms it relaxed 206 poses with the bonds half made, tried to climb from 30 of them to saddles, and drove the bonds from 20 other starts, and found 50 paths, repeats included. The choices were of these sorts: at an OH bonded to three Mg, with that group's own hydrogen; at an OH bonded to three Mg, with the proton of a neighbour, an OH bonded to three Mg; at an OH bonded to three Mg, with that group's own hydrogen, from a start that also touches an OH bonded to three Mg. A second learned potential made 145 further searches for saddles and relaxed 200 poses of the adsorbed gas. The path that is given began as the second potential's proposal. 6 of the lowest paths were then tried in DFT. The record gives one that runs downhill from the gas if there is one, and otherwise the lowest, preferring those without side reactions. Each saddle has a negative curvature in DFT, and was followed down on both sides. A lower path, or another reaction altogether, may exist. Any barrier between the gas and the path's start wasn't searched for in DFT.", "zero_point_terms": "They are harmonic, from the vibrations of 16 atoms at and around the reacting bonds, with all the others held. Each is for r²SCAN+rVV10's own states, and needn't suit a method whose value is between others. None is given for a value whose free molecule isn't wholly among those atoms. DFT's are from central differences of 0.03 Å, which soften the turning of an X–H, so that a free H₂'s or HF's reads up to about 200i cm⁻¹. "}, "known_errors": ["This sort of step missed our check against measurements. Against 4 measured apparent activation energies, of silanes with silica's OH and of water with Al–CH₃, with zero-point terms added, r²SCAN+rVV10 was off by 0.27 eV on average (31% of their mean size), and too low in 2. On the same structures the error was 0.26 eV (30%) in HSE06-D3(BJ), 0.28 eV (33%) in rev-vdW-DF2, 0.48 eV (56%) in RPBE. Of 5 differences over 0.3 eV between those cases, r²SCAN+rVV10 had the right sign in 3, and was off by 0.45 eV (55%) on average. One reference was measured in supercritical CO₂, and one is our slope through two measured rates. No barrier of a metal precursor, or on a nitride, was checked. As a rough test of energies, one molecule's ligand exchanges in r²SCAN+rVV10 released this share of a whole cycle's measured heat, which includes the film's condensation: 72% for Al₂O₃. These checks, and any counts of repeated searches, are from calculations in our DFT code, another code. On our DFT code's structures for 81 cases, VASP's barriers and energies differed from that code's by a mean 0.016 eV in r²SCAN+rVV10 (1.4% of their mean size), by 0.009 eV or less in HSE06-D3(BJ) and RPBE (under 1%), and by 0.031 eV in rev-vdW-DF2 (3%). In the 38 quickest of 64 cases that were repeated whole, r²SCAN+rVV10's values differed by a median 0.013 eV (1%). But three of those searches ended with another path or site, and had values up to fourfold, or 1.5 eV, apart.", "In 97 random steps of this kind, searched with one potential, a second search with twice the tries found a path more than 0.1 eV lower, or one with no barrier, in 16, where barriers averaged 0.9 eV. Three slower ones hadn't ended, and neither search can find a mechanism that wasn't among its routes.", "In our DFT code, a finer k-mesh moved barriers and reaction energies by under 0.01 eV on average (under 1%), and by 0.17 eV at most.", "Energies are electronic ones, extrapolated to no smearing, with no zero-point, thermal or entropy terms and no spin–orbit coupling. They hold for this slab and coverage, and the slab's size wasn't varied for this case."], "reacting_bonds": {"site_and_mechanism": "at an OH bonded to three Mg, with the proton of a neighbour, an OH bonded to three Mg", "bonds_to_form": ["H106–C114", "In109–O91"], "bonds_to_break": ["O94–H106", "In109–C114"], "pairs_that_the_search_drew_together": ["H103–O94"], "bonds_free_to_break_or_stay": ["O91–H103"]}, "outcome": "One saddle was found on the path.", "values": [{"quantity": "barrier", "definition": "The energy of the saddle less that of the path's start.", "eV": {"r²SCAN+rVV10": 0.82, "HSE06-D3(BJ)": 0.91, "rev-vdW-DF2": 0.83, "RPBE": 1.03}, "agreement": "The slab's 3 methods with dispersion span 0.09 eV, or 11% of r²SCAN+rVV10's value.", "zero_point_term_to_add_eV": {"r²SCAN+rVV10": -0.15}}, {"quantity": "saddle's energy from the gas", "definition": "The energy of the saddle less that of the reactants apart. It's negative where the saddle lies below the gas's level.", "eV": {"r²SCAN+rVV10": -0.34, "HSE06-D3(BJ)": -0.43, "rev-vdW-DF2": -0.12, "RPBE": 1.1}, "agreement": "The slab's 3 methods with dispersion agree on the sign, and span 0.31 eV, or 91% of r²SCAN+rVV10's value. RPBE, without dispersion, has the opposite sign to r²SCAN+rVV10."}, {"quantity": "reverse barrier", "definition": "The energy of the saddle less that of the path's end.", "eV": {"r²SCAN+rVV10": 1.3, "HSE06-D3(BJ)": 1.33, "rev-vdW-DF2": 1.31, "RPBE": 1.52}, "agreement": "The slab's 3 methods with dispersion span 0.03 eV, or 2% of r²SCAN+rVV10's value.", "zero_point_term_to_add_eV": {"r²SCAN+rVV10": -0.13}}, {"quantity": "largest rise", "definition": "Each method's own largest rise from one state to a later one, between the reactants and the products, among the states that it calculated. In r²SCAN+rVV10 it's from the path's start to the saddle.", "eV": {"r²SCAN+rVV10": 0.82, "HSE06-D3(BJ)": 0.91, "rev-vdW-DF2": 0.83, "RPBE": 1.1}, "agreement": "The slab's 3 methods with dispersion span 0.09 eV, or 11% of r²SCAN+rVV10's value.", "zero_point_term_to_add_eV": {"r²SCAN+rVV10": -0.15}}, {"quantity": "adsorption energy", "definition": "The energy of the path's start less that of the reactants apart. It's negative where the gas binds, before it reacts. Only places near the reacting sites were searched.", "eV": {"r²SCAN+rVV10": -1.16, "HSE06-D3(BJ)": -1.34, "rev-vdW-DF2": -0.95, "RPBE": 0.07}, "agreement": "The slab's 3 methods with dispersion agree on the sign, and span 0.39 eV, or 34% of r²SCAN+rVV10's value. RPBE, without dispersion, has the opposite sign to r²SCAN+rVV10."}, {"quantity": "reaction energy", "definition": "The energy of the products apart less that of the reactants apart. It's negative where the step releases energy. The surface after was relaxed from this path's end, and may not be in its lowest form.", "eV": {"r²SCAN+rVV10": -1.45, "HSE06-D3(BJ)": -1.55, "rev-vdW-DF2": -1.28, "RPBE": -0.59}, "agreement": "The slab's 3 methods with dispersion agree on the sign, and span 0.27 eV, or 19% of r²SCAN+rVV10's value. RPBE, without dispersion, has the same sign as r²SCAN+rVV10."}, {"quantity": "reaction energy before anything leaves", "definition": "The energy of the path's end less that of the reactants apart.", "eV": {"r²SCAN+rVV10": -1.64, "HSE06-D3(BJ)": -1.76, "rev-vdW-DF2": -1.43, "RPBE": -0.42}, "agreement": "The slab's 3 methods with dispersion agree on the sign, and span 0.33 eV, or 20% of r²SCAN+rVV10's value. RPBE, without dispersion, has the same sign as r²SCAN+rVV10."}, {"quantity": "desorption energy of what leaves", "definition": "The energy of the products apart less that of the path's end. It includes the surface's relaxation afterwards, and no barrier to it was searched for.", "eV": {"r²SCAN+rVV10": 0.19, "HSE06-D3(BJ)": 0.21, "rev-vdW-DF2": 0.15, "RPBE": -0.17}, "agreement": "The slab's 3 methods with dispersion agree on the sign, and span 0.06 eV, or 32% of r²SCAN+rVV10's value. RPBE, without dispersion, has the opposite sign to r²SCAN+rVV10.", "zero_point_term_to_add_eV": {"r²SCAN+rVV10": -0.03}}], "rate_constants": {"about": "log₁₀ of rates in s⁻¹ over one saddle at one site, by harmonic transition-state theory. Each takes its method's energies, and r²SCAN+rVV10's quantum vibrations of the atoms that the zero-point terms cover, with those under 50 cm⁻¹ raised to that. The spread is that of the methods with dispersion. It isn't the whole error, since tunnelling, other paths, anharmonic motion and the other atoms' entropy are left out. None is given where a barrier is too low for the theory, or from a molecule that the method binds by under 3kT. They haven't been checked against measurements, and aren't rates of growth or etching.", "tables": [{"of": "From the path's start over the saddle. The molecule can desorb instead, so this doesn't rank gases by how readily they react.", "rates": [{"celsius": 100, "log10_per_second": {"r²SCAN+rVV10": 3.5, "HSE06-D3(BJ)": 2.4, "rev-vdW-DF2": 3.5, "RPBE": null}, "spread_in_decades": 1.1}, {"celsius": 200, "log10_per_second": {"r²SCAN+rVV10": 5.5, "HSE06-D3(BJ)": 4.6, "rev-vdW-DF2": 5.5, "RPBE": null}, "spread_in_decades": 0.9}, {"celsius": 300, "log10_per_second": {"r²SCAN+rVV10": 6.8, "HSE06-D3(BJ)": 6.0, "rev-vdW-DF2": 6.7, "RPBE": null}, "spread_in_decades": 0.8}, {"celsius": 400, "log10_per_second": {"r²SCAN+rVV10": 7.7, "HSE06-D3(BJ)": 7.0, "rev-vdW-DF2": 7.7, "RPBE": null}, "spread_in_decades": 0.7}]}, {"of": "Backwards from the path's end over the saddle. The molecule can desorb instead, so this doesn't rank gases by how readily they react.", "rates": [{"celsius": 100, "log10_per_second": {"r²SCAN+rVV10": -5.0, "HSE06-D3(BJ)": -5.4, "rev-vdW-DF2": -5.1, "RPBE": null}, "spread_in_decades": 0.4}, {"celsius": 200, "log10_per_second": {"r²SCAN+rVV10": -1.7, "HSE06-D3(BJ)": -2.0, "rev-vdW-DF2": null, "RPBE": null}}, {"celsius": 300, "log10_per_second": {"r²SCAN+rVV10": 0.4, "HSE06-D3(BJ)": 0.2, "rev-vdW-DF2": null, "RPBE": null}}, {"celsius": 400, "log10_per_second": {"r²SCAN+rVV10": null, "HSE06-D3(BJ)": 1.7, "rev-vdW-DF2": null, "RPBE": null}}]}]}, "notes": ["A separate search over sites and conformers found no product of this equation alone that lies more than 0.05 eV below this path's.", "HSE06-D3(BJ)'s exact exchange is on VASP's coarser grid (PRECFOCK = Fast). "], "states": {"about": "All of these are r²SCAN+rVV10's, unless a key names another method. An atom's number is its place in the cell, and a bonded neighbour is any atom within about 1.3 times the sum of the covalent radii, which at a saddle can be a mere contact. Energies count from the surface before the step, with any arriving gas far away. An imaginary wavenumber is from DFT's curvature along a direction that the optimiser's model gave, so its size is roughly a lower limit. Stiff vibrations are the harmonic ones above 1300 cm⁻¹, of the atoms around the reacting bonds alone. A slab's gap and edges are those of the whole thin slab at its k-points, surface states and underside included, so they aren't the material's own. Where a molecule has no bound empty level, its LUMO is a state of its box. The dipole is the whole cell's, and is positive where its positive end is on top. Bader's charges are from VASP's smooth valence density, in basins that critic2 found, and in tests lay up to 0.23 e from those of our DFT code (about 6% of Si's, and 10% of H's). ", "in_order": [{"state": "the surface before the step", "is": "a minimum", "lengths_Å": {"O94–H106": 0.95, "H103–O94": 3.12, "O91–H103": 0.95}, "stiff_vibrations_per_cm": [3908, 3909], "bonded_neighbours_Å": {"O91": "H103 0.95, Mg80 2.01, Mg79 2.01, Mg77 2.01", "O94": "H106 0.95, Mg82 2.01, Mg83 2.01, Mg79 2.01", "H103": "O91 0.95", "H106": "O94 0.95"}, "bader_charges_e": {"O91": -1.44, "O94": -1.44, "H103": 0.59, "H106": 0.59}, "gap_eV": {"r²SCAN+rVV10": 3.22, "HSE06-D3(BJ)": 3.84}, "band_edges_from_the_vacuum_eV": {"r²SCAN+rVV10": {"highest_filled": -3.82, "lowest_empty": -0.6}, "HSE06-D3(BJ)": {"highest_filled": -4.51, "lowest_empty": -0.67}}, "dipole_e_Å": 0.01}, {"state": "the arriving gas", "is": "a molecule of InC₃H₉", "lengths_Å": {"In109–C114": 2.17}, "stiff_vibrations_per_cm": [1443, 1447, 3021, 3102, 3123], "bonded_neighbours_Å": {"In109": "C110 2.17, C114 2.17, C118 2.17", "C114": "H115 1.09, H116 1.09, H117 1.09, In109 2.17"}, "bader_charges_e": {"In109": 1.19, "C114": -0.28}, "homo_lumo_gap_eV": {"r²SCAN+rVV10": 4.72, "HSE06-D3(BJ)": 5.37}}, {"state": "the path's start", "is": "a minimum", "energy_eV": -1.16, "lengths_Å": {"H106–C114": 2.69, "In109–O91": 3.42, "O94–H106": 0.98, "In109–C114": 2.2, "H103–O94": 3.13, "O91–H103": 0.96}, "stiff_vibrations_per_cm": [1450, 1454, 2999, 3077, 3098, 3567, 3875], "bonded_neighbours_Å": {"O91": "H103 0.96, Mg79 2.00, Mg80 2.02, Mg77 2.03", "O94": "H106 0.98, Mg83 2.14, Mg79 2.19, Mg82 2.20, In109 2.30", "H103": "O91 0.96", "H106": "O94 0.98, Mg82 2.15", "In109": "C114 2.20, C118 2.20, C110 2.20, O94 2.30", "C114": "H117 1.09, H115 1.10, H116 1.10, In109 2.20"}, "bader_charges_e": {"O91": -1.45, "O94": -1.45, "H103": 0.61, "H106": 0.63, "In109": 1.32, "C114": -0.35, "sum over the atoms from the gas": -0.07}, "gap_eV": {"r²SCAN+rVV10": 3.25, "HSE06-D3(BJ)": 3.87}, "dipole_e_Å": -0.75, "other_bonds_since_the_reactants": "O94–In109 formed"}, {"state": "the saddle", "is": "a saddle", "energy_eV": -0.34, "lengths_Å": {"H106–C114": 1.51, "In109–O91": 2.34, "O94–H106": 1.18, "In109–C114": 2.59, "H103–O94": 3.73, "O91–H103": 0.97}, "angles_deg": {"O94–H106–C114": 170, "In109–C114–H106": 54, "C114–In109–O91": 145, "H103–O91–In109": 100}, "imaginary_wavenumber_per_cm": 1081, "stiff_vibrations_per_cm": [1449, 1465, 1665, 2958, 3024, 3039, 3701], "bonded_neighbours_Å": {"O91": "H103 0.97, Mg80 2.10, Mg79 2.15, Mg77 2.19, In109 2.34", "O94": "H106 1.18, Mg83 2.06, Mg79 2.06, Mg82 2.11, In109 2.22", "H103": "O91 0.97", "H106": "O94 1.18, In109 2.10", "In109": "H106 2.10, C110 2.19, C118 2.19, C114 2.59, O94 2.22, O91 2.34", "C114": "H116 1.10, H115 1.10, H117 1.10, In109 2.59"}, "bader_charges_e": {"O91": -1.44, "O94": -1.45, "H103": 0.62, "H106": 0.48, "In109": 1.49, "C114": -0.37}, "gap_eV": {"r²SCAN+rVV10": 2.97, "HSE06-D3(BJ)": 3.4}, "dipole_e_Å": -0.77}, {"state": "the path's end", "is": "a minimum", "energy_eV": -1.64, "lengths_Å": {"H106–C114": 1.09, "In109–O91": 2.29, "O94–H106": 2.69, "In109–C114": 3.5, "H103–O94": 3.74, "O91–H103": 0.97}, "bonded_neighbours_Å": {"O91": "H103 0.97, Mg80 2.13, Mg77 2.21, Mg79 2.22, In109 2.29", "O94": "Mg83 2.01, Mg79 2.01, Mg82 2.02, In109 2.04", "H103": "O91 0.97", "H106": "C114 1.09", "In109": "O94 2.04, O91 2.29, C110 2.20, C118 2.20", "C114": "H117 1.09, H116 1.09, H115 1.09, H106 1.09"}, "bader_charges_e": {"O91": -1.42, "O94": -1.47, "H103": 0.61, "H106": 0.03, "In109": 1.49, "C114": -0.04}, "gap_eV": {"r²SCAN+rVV10": 3.26, "HSE06-D3(BJ)": 3.82}, "dipole_e_Å": -0.55, "other_bonds_since_the_reactants": "O94–In109 formed"}, {"state": "the surface after the step", "is": "a minimum", "lengths_Å": {"In109–O91": 2.29, "H103–O94": 3.74, "O91–H103": 0.97}, "stiff_vibrations_per_cm": [3698], "bonded_neighbours_Å": {"O91": "H103 0.97, Mg80 2.13, Mg79 2.21, Mg77 2.22, In109 2.29", "O94": "Mg83 2.01, Mg79 2.01, Mg82 2.02, In109 2.04", "H103": "O91 0.97", "In109": "O94 2.04, O91 2.29, C110 2.20, C118 2.20"}, "bader_charges_e": {"O91": -1.45, "O94": -1.47, "H103": 0.64, "In109": 1.48}, "gap_eV": {"r²SCAN+rVV10": 3.24, "HSE06-D3(BJ)": 3.84}, "band_edges_from_the_vacuum_eV": {"r²SCAN+rVV10": {"highest_filled": -4.95, "lowest_empty": -1.7}, "HSE06-D3(BJ)": {"highest_filled": -5.65, "lowest_empty": -1.81}}, "dipole_e_Å": -0.57, "other_bonds_since_the_reactants": "O94–In109 formed"}, {"state": "the leaving gas", "is": "a molecule of CH₄", "lengths_Å": {"H106–C114": 1.09}, "bonded_neighbours_Å": {"H106": "C114 1.09", "C114": "H116 1.09, H106 1.09, H115 1.09, H117 1.09"}, "bader_charges_e": {"H106": -0.01, "C114": 0.06}, "homo_lumo_gap_eV": {"r²SCAN+rVV10": 9.67, "HSE06-D3(BJ)": 10.15}}]}, "structures": {"about": "Positions in Å of the reacting groups and the atoms that hold them, with the vacuum along +z. The slab is periodic in its plane, so two bonded atoms may be printed a cell apart. The minima and saddles are r²SCAN+rVV10's.", "the path's start": "Mg77 1.72 5.92 12.88; Mg79 4.29 4.44 12.86; Mg80 4.28 7.42 12.87; Mg82 6.83 2.91 12.81; Mg83 6.84 5.97 12.85; O91 3.46 5.91 13.93; O94 6.06 4.47 14.15; H103 3.40 5.96 14.88; H106 6.98 4.31 14.43; In109 5.48 4.63 16.37; C110 5.27 6.75 16.91; H111 4.48 7.28 16.36; H112 6.20 7.33 16.81; H113 5.00 6.77 17.97; C114 7.33 3.64 17.00; H115 8.23 4.15 16.63; H116 7.37 2.59 16.67; H117 7.40 3.63 18.10; C118 3.63 3.56 16.91; H119 2.72 3.98 16.46; H120 3.64 2.48 16.73; H121 3.53 3.69 17.99", "the saddle": "Mg77 1.70 5.90 12.82; Mg79 4.29 4.43 12.84; Mg80 4.31 7.43 12.86; Mg82 6.83 2.98 12.88; Mg83 6.85 5.92 12.89; O91 3.47 5.96 14.11; O94 5.94 4.49 14.06; H103 2.87 6.53 14.61; H106 6.50 4.18 15.06; In109 4.84 5.20 15.86; C110 5.39 7.04 16.89; H111 4.83 7.92 16.56; H112 6.46 7.26 16.80; H113 5.19 6.90 17.95; C114 7.00 3.91 16.45; H115 8.02 4.33 16.44; H116 7.10 2.81 16.45; H117 6.62 4.14 17.45; C118 3.50 3.80 16.88; H119 2.46 3.85 16.53; H120 3.84 2.76 16.80; H121 3.50 4.05 17.94", "the path's end": "Mg77 1.70 5.90 12.83; Mg79 4.30 4.42 12.81; Mg80 4.31 7.43 12.85; Mg82 6.81 3.01 12.94; Mg83 6.84 5.91 12.90; O91 3.47 5.97 14.15; O94 5.92 4.49 13.99; H103 2.88 6.58 14.63; H106 7.46 4.04 16.16; In109 4.95 5.13 15.67; C110 5.73 6.78 16.90; H111 5.20 7.72 16.73; H112 6.80 6.96 16.73; H113 5.61 6.52 17.96; C114 7.82 3.77 17.15; H115 8.86 4.08 17.27; H116 7.74 2.69 17.29; H117 7.21 4.28 17.91; C118 3.90 3.63 16.90; H119 2.82 3.66 16.74; H120 4.25 2.61 16.71; H121 4.09 3.85 17.95"}, "run_times": ["search for the step's paths with the learned potential PET-MAD and D3(BJ) (121 atoms): 1,950 s on 16 vCPUs (Intel Xeon).", "first guesses at the step's saddles with the learned potential PET-MAD and D3(BJ) (121 atoms): 307 s on 16 vCPUs (Intel Xeon).", "searches for saddles and their ends with a learned potential, and not DFT, 3 runs (121 atoms): 12 to 74 s each on one shared H100.", "turning groups about their bonds, with no energies: 4 s on 4 vCPUs (AMD EPYC).", "relaxations with a learned potential, and not DFT, 2 runs (116 to 121 atoms): 21 to 34 s each on one shared H100.", "checks of the proposed structures with the learned potential PET-MAD and D3(BJ), 2 runs (121 atoms): 33 to 242 s each on 8 vCPUs (AMD EPYC).", "r²SCAN+rVV10 relaxation in VASP, with the learned potential PET-MAD choosing the steps (108 atoms): 342 s on 16 vCPUs (Intel Xeon).", "r²SCAN+rVV10 single point in VASP, after a rough start in RPBE, 12 runs (108 to 121 atoms): 172 to 376 s each on 32 vCPUs (AMD EPYC, Intel Xeon).", "r²SCAN+rVV10 relaxation of a molecule in VASP, with the learned potential PET-MAD choosing the steps, 3 runs (5 to 13 atoms): 105 to 1,842 s each on 8 vCPUs (AMD EPYC).", "r²SCAN+rVV10 single point of a molecule in VASP, after a rough start in RPBE, 3 runs (5 to 13 atoms): 90 to 201 s each on 8 vCPUs (AMD EPYC).", "r²SCAN+rVV10 search for saddles and their ends in VASP, with the learned potential PET-MAD choosing the steps (121 atoms): 4,755 s on 32 vCPUs (AMD EPYC).", "r²SCAN+rVV10 relaxation in VASP, with the learned potential PET-MAD choosing the steps, 8 runs (116 to 121 atoms): 154 to 430 s each on 32 vCPUs (AMD EPYC, Intel Xeon).", "search for the lowest product with the learned potential PET-MAD and D3(BJ) (121 atoms): 357 s on 16 vCPUs (AMD EPYC).", "rev-vdW-DF2 single point of a molecule in VASP, after a rough start in RPBE, 2 runs (5 to 13 atoms): 28 to 94 s each on 8 vCPUs (AMD EPYC, Intel Xeon).", "RPBE single point of a molecule in VASP, after a rough start in RPBE, 2 runs (5 to 13 atoms): 16 to 39 s each on 8 vCPUs (AMD EPYC).", "HSE06-D3(BJ) single point of a molecule in VASP, after a rough start in RPBE, 2 runs (5 to 13 atoms): 25 to 58 s each on 8 vCPUs (AMD EPYC, Intel Xeon).", "rev-vdW-DF2 single point in VASP, after a rough start in RPBE, 5 runs (108 to 121 atoms): 104 to 203 s each on 16 vCPUs (AMD EPYC, Intel Xeon).", "RPBE single point in VASP, after a rough start in RPBE, 5 runs (108 to 121 atoms): 73 to 180 s each on 16 vCPUs (AMD EPYC, Intel Xeon).", "HSE06-D3(BJ) single point in VASP, after a rough start in RPBE, 5 runs (108 to 121 atoms): 259 to 354 s each on 32 vCPUs (AMD EPYC).", "r²SCAN+rVV10 force constants by finite differences in VASP, 5 runs (108 to 121 atoms): 2,781 to 5,695 s each on 32 vCPUs (AMD EPYC).", "r²SCAN+rVV10 force constants by finite differences in VASP, 2 runs (5 to 13 atoms): 495 to 2,560 s each on 8 vCPUs (AMD EPYC)."]}